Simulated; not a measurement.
{"material": "amorphous LaAlO₃", "defect": "interstitial Ti", "method": "These results are calculated by density functional theory, in the hybrid HSE06 unless a key names another functional. The film is modelled by 6 periodic cells, with no surface, which were chosen from 8 for a low energy and a wide gap. First the learned potential PET-MAD-S 1.6 quenched them from the melt at about 60 K/ps, with springs to keep hot anions from pairing. r²SCAN then aged each by keeping whichever of over 100 local disturbances lowered it, and r²SCAN+rVV10 relaxed it to zero stress. Plain r²SCAN then relaxed its atoms once more. Each site is a random hollow of a cell. The film only relaxes about the defect, and isn't melted or annealed with it, so an impurity that was there during growth may be bonded otherwise. The search can move the defect by a bond or more, and to another place at each charge. Our plane-wave PAW DFT code relaxed each charge at fixed volume and spin, first in r²SCAN (500 eV) from distorted starts and from the neighbouring charges' structures, and then in HSE06 (450 eV) from the best of those, at the k-point (¼, ¼, ¼), with Γ too for the band edges. Spin–orbit coupling and zero-point motion are left out. Charged cells have Kumagai and Oba's correction, and vertical levels that of Gake et al., both in our own code, with the film's dielectric constants from perturbation theory in r²SCAN, at Γ in one to three of its cells.", "known_error": "In our tests, mostly on vacancies, H and main-group guests in oxides and nitrides, a site's thermodynamic level in HSE06 moved by 0.05 eV in VASP at the same structures (root mean square), by 0.2 in a cell four times as large, and by 0.2 with 60% more starts, which moved a mean of six sites by 0.1. Most hardly moved, and a few by 1 eV or more. Those starts moved HSE06's vertical levels by 0.4 eV, and formation energies in both HSE06 and r²SCAN by 0.2, apart from two sites in Si₃N₄. Where we compared them, HSE06's gaps of such cells lay from about 1.5 eV under measured ones (SiO₂ and AlN) to about 1 over (Nb₂O₅), so whether a level near an edge is in a real film's gap isn't settled.", "check_against_measurements": "In HSE06, eleven vertical levels in amorphous oxides were 0.9 eV from measured absorption, photoemission and detrapping energies (root mean square), which misses our bar of 0.6, though an absorption also has the attraction that these leave out. The error in a change was 1.2 eV, against 2.1 for predicting none. HSE06's thermodynamic levels in two silicate glasses failed against redox potentials in melts: under 80% of pairs were in order, and changes were worse than predicting none. A melt compensates each charge and these cells don't, and the errors follow the defect's charge, by about 1 eV for each unit.", "definitions": "A level is the Fermi level at which two relaxed charges are equal in energy, whatever barrier lies between them. A vertical level keeps the atoms of its first charge, and has no attraction between electron and hole. Each method's edges are its own highest filled and lowest empty levels of the same cell with nothing added. They can be tail states, and they and the film's own traps can lie on the miscoordinated atoms that a fast quench leaves. U is the level at which a charge gains an electron less that at which it loses one. It is given only at sites where every carrier is on or beside the defect, and the spin on the Ti changes in both steps with no bond between anions made or broken, so its mean needn't be the difference of the mean levels. A carrier counts as spread if under about half of it lies in a sphere of 15 atoms' volume. So small a cell can't hold a shallow, hydrogen-like state. A state with no unpaired electron is spin-restricted. Each method has its own state of each charge, which is the lowest that it found, except that one with a spread carrier has to be 0.7 eV lower to count, and one with a carrier trapped elsewhere 0.5 eV. Charges that weren't tried can be lower, as the film itself can trap further carriers. A bond is any contact within 0.45 Å of the covalent radii's sum that no third atom bridges at over 80°. Formation energies have the Fermi level at the method's own valence edge, and exchange atoms with ω-Ti. They leave out what the glass itself gained, where undoing the defect shows a gain. If the Ti held all the change, its formal valence would be the charge. An atom's spin or share is that in its Voronoi cell.", "charges_tried": ["+4", "+3", "+2", "+1", "0"], "site": "3 of 6", "place_angstrom": [0.97, 7.72, 1.15], "the_host_cells_atoms_by_number_of_bonds_in_r2scan": {"Al": {"4": 19, "5": 2}, "La": {"6": 5, "7": 14, "8": 1, "9": 1}, "O": {"3": 23, "4": 38, "5": 2}}, "structure_before_relaxing_made_from_the_r2scan_host": {"lattice_angstrom": [[11.332, 0.289, -0.009], [0.288, 11.696, -0.043], [-0.014, -0.048, 11.391]], "positions_angstrom": {"Al1": [4.22, 6.89, 7.41], "Al2": [6.36, 9.76, 7.39], "Al3": [9.14, 10.61, 2.64], "Al4": [6.61, 5.69, 11.42], "Al5": [6.02, 2.15, 4.17], "Al6": [5.39, 3.03, 1.18], "Al7": [9.27, 9.07, 5.25], "Al8": [6.73, 0.78, 8.24], "Al9": [10.69, 9.24, 0.41], "Al10": [2.46, 10.74, 2.76], "Al11": [7.41, 11.11, 5.25], "Al12": [1.83, 2.21, 9.28], "Al13": [9.64, 5.77, 4.71], "Al14": [2.27, 3.76, 0.57], "Al15": [2.52, 9.67, 0.08], "Al16": [8.37, 2.14, 6.21], "Al17": [7.69, 10.4, 10.29], "Al18": [0.33, 8.42, 3.4], "Al19": [1.83, 5.72, 2.81], "Al20": [10.42, 1.6, 8.35], "Al21": [4.08, 7.48, 1.73], "La22": [7.16, 7.53, 2.71], "La23": [0.74, 7.24, 6.71], "La24": [10.28, 5.28, 1.05], "La25": [4.07, 8.84, 4.82], "La26": [1.41, 10.44, 8.62], "La27": [11.18, 1.09, 0.65], "La28": [5.16, 8.24, 10.09], "La29": [1.58, 6.44, 10.12], "La30": [5.7, 11.02, 2.06], "La31": [7.32, 6.85, 6.57], "La32": [8.86, 7.44, 9.9], "La33": [4.57, 4.0, 8.62], "La34": [3.71, 0.55, 6.22], "La35": [1.33, 3.65, 6.16], "La36": [4.19, 0.34, 10.24], "La37": [10.05, 4.83, 7.87], "La38": [11.36, 0.13, 5.2], "La39": [4.44, 5.01, 4.81], "La40": [2.5, 2.06, 3.14], "La41": [8.19, 2.7, 10.36], "La42": [8.75, 2.63, 3.09], "O43": [0.9, 5.41, 8.15], "O44": [11.14, 5.66, 5.6], "O45": [5.4, 5.62, 7.05], "O46": [6.68, 6.4, 9.81], "O47": [0.99, 8.23, 8.74], "O48": [1.59, 5.32, 1.06], "O49": [2.4, 3.65, 10.2], "O50": [7.17, 2.9, 5.22], "O51": [5.68, 11.31, 8.11], "O52": [2.44, 10.52, 6.48], "O53": [1.12, 2.66, 1.25], "O54": [5.78, 10.42, 5.69], "O55": [2.11, 4.34, 3.9], "O56": [7.66, 9.73, 2.36], "O57": [4.38, 2.38, 4.61], "O58": [1.89, 9.23, 3.41], "O59": [7.91, 9.44, 6.34], "O60": [3.21, 10.84, 1.17], "O61": [9.77, 1.91, 5.15], "O62": [5.22, 8.37, 7.45], "O63": [3.37, 9.92, 9.95], "O64": [4.96, 8.77, 2.56], "O65": [3.75, 3.53, 1.46], "O66": [8.91, 7.47, 4.58], "O67": [0.89, 0.22, 2.89], "O68": [9.0, 2.55, 7.82], "O69": [10.5, 9.46, 2.22], "O70": [1.67, 1.52, 5.32], "O71": [3.71, 6.55, 9.04], "O72": [6.22, 3.98, 11.37], "O73": [3.38, 6.54, 3.02], "O74": [3.4, 4.09, 6.66], "O75": [10.83, 7.5, 11.33], "O76": [9.23, 0.47, 2.06], "O77": [9.17, 9.74, -0.37], "O78": [10.13, 1.41, 10.04], "O79": [1.7, 0.75, 10.23], "O80": [11.07, 11.86, 7.42], "O81": [11.04, 9.12, 5.07], "O82": [8.59, 5.1, 5.97], "O83": [5.89, 6.99, 4.61], "O84": [8.08, 6.33, 0.85], "O85": [9.42, 4.93, 10.08], "O86": [7.49, 0.6, 6.64], "O87": [9.46, 3.07, 0.93], "O88": [0.76, 9.86, 11.37], "O89": [0.43, 2.48, 8.23], "O90": [7.25, 9.23, 8.97], "O91": [6.58, 0.5, 3.95], "O92": [6.18, 2.37, 8.69], "O93": [3.1, 7.04, 6.08], "O94": [3.8, 11.29, 3.76], "O95": [7.56, 0.32, 9.71], "O96": [3.06, 8.03, 0.41], "O97": [5.42, 6.73, 0.87], "O98": [9.02, 10.65, 4.44], "O99": [5.25, 1.35, 0.69], "O100": [0.45, 6.73, 3.13], "O101": [9.46, 4.92, 3.2], "O102": [3.29, 1.79, 8.36], "O103": [9.52, 7.13, 7.76], "O104": [6.15, 10.3, -0.23], "O105": [6.32, 3.06, 2.68], "Ti106": [0.97, 7.72, 1.15]}}, "gap_in_hse06_ev": 5.32, "gap_in_r2scan_ev": 4.25, "levels": [{"charges": "+4/+3", "above_valence_edge_in_hse06_ev": 2.6, "below_conduction_edge_in_hse06_ev": 2.72, "above_valence_edge_in_r2scan_ev": 2.08}, {"charges": "+3/+2", "above_valence_edge_in_hse06_ev": 3.97, "below_conduction_edge_in_hse06_ev": 1.35, "above_valence_edge_in_r2scan_ev": 3.13}, {"charges": "+2/+1", "above_valence_edge_in_hse06_ev": 3.89, "below_conduction_edge_in_hse06_ev": 1.43, "above_valence_edge_in_r2scan_ev": 3.15}, {"charges": "+1/0", "above_valence_edge_in_hse06_ev": 4.85, "below_conduction_edge_in_hse06_ev": 0.47, "above_valence_edge_in_r2scan_ev": 3.86}, {"charges": "+3/+1", "above_valence_edge_in_hse06_ev": 3.93, "below_conduction_edge_in_hse06_ev": 1.39, "above_valence_edge_in_r2scan_ev": 3.14}], "vertical_levels": [{"from_charge": "+4", "to_charge": "+3", "above_valence_edge_in_hse06_ev": 4.08, "below_conduction_edge_in_hse06_ev": 1.24}, {"from_charge": "+3", "to_charge": "+4", "above_valence_edge_in_hse06_ev": 1.15, "below_conduction_edge_in_hse06_ev": 4.18}, {"from_charge": "+2", "to_charge": "+3", "above_valence_edge_in_hse06_ev": 2.05, "below_conduction_edge_in_hse06_ev": 3.27}, {"from_charge": "+1", "to_charge": "+2", "above_valence_edge_in_hse06_ev": 2.11, "below_conduction_edge_in_hse06_ev": 3.21}, {"from_charge": "0", "to_charge": "+1", "above_valence_edge_in_hse06_ev": 3.61, "below_conduction_edge_in_hse06_ev": 1.71}], "u_by_charge_in_hse06_ev": {"+3": 1.37, "+2": -0.08, "+1": 0.96}, "states_in_hse06": [{"charge": "+4", "unpaired_electrons": 0, "lowest_of_the_charges_tried_at_fermi_levels": "below 2.60 eV", "formation_energy_in_r2scan_ev": -8.7, "correction_included_in_hse06_ev": 2.33, "bonds_of_the_added_Ti": "O at 1.80, O at 1.85, O at 1.87, O at 1.94, O at 2.02 Å", "unpaired_electrons_tried_in_either_method": [0], "starts": {"HSE06": 2, "r²SCAN": 10}, "largest_force_ev_per_angstrom": 0.02, "relaxed_positions_of_atoms_that_moved_over_0.15_angstrom": {"Al1": [4.22, 6.79, 7.11], "Al3": [9.01, 10.72, 2.52], "Al4": [6.56, 5.56, 11.39], "Al5": [6.05, 1.98, 4.03], "Al7": [9.3, 9.34, 5.08], "Al8": [6.76, 0.62, 8.32], "Al9": [10.73, 9.38, 0.47], "Al10": [2.47, 10.93, 2.74], "Al12": [1.76, 2.08, 9.32], "Al13": [10.19, 6.11, 4.5], "Al14": [2.33, 3.71, 0.43], "Al17": [7.72, 10.13, 10.21], "Al18": [0.31, 8.78, 3.47], "Al19": [2.04, 6.14, 4.28], "Al20": [10.26, 1.65, 8.56], "Al21": [4.29, 7.48, 1.88], "La22": [7.57, 7.34, 2.53], "La23": [0.08, 7.51, 6.91], "La24": [10.45, 4.85, 0.82], "La25": [3.85, 9.22, 4.96], "La26": [1.59, 10.58, 8.56], "La28": [5.15, 8.16, 9.88], "La29": [1.52, 6.28, 9.75], "La30": [5.7, 10.81, 2.05], "La31": [7.51, 6.77, 6.22], "La32": [8.78, 7.24, 9.92], "La33": [5.0, 4.09, 8.77], "La34": [3.77, 0.76, 6.28], "La35": [1.68, 3.81, 6.45], "La37": [10.01, 4.65, 7.96], "La38": [11.29, 0.44, 5.32], "La39": [4.89, 4.59, 4.82], "La40": [2.37, 2.28, 3.24], "La41": [7.87, 1.79, 11.3], "La42": [8.6, 3.61, 3.58], "O43": [0.75, 5.47, 7.84], "O44": [11.81, 6.11, 5.21], "O45": [5.54, 5.63, 6.84], "O46": [6.58, 6.12, 9.72], "O48": [1.74, 5.38, 0.67], "O49": [2.56, 3.51, 10.07], "O50": [6.96, 2.87, 5.3], "O51": [5.73, 11.11, 8.2], "O53": [0.99, 2.9, 1.19], "O55": [2.51, 4.43, 4.28], "O56": [7.68, 9.6, 2.45], "O57": [4.41, 2.26, 4.43], "O58": [1.92, 9.38, 3.29], "O59": [7.9, 9.44, 6.16], "O61": [9.58, 2.01, 5.07], "O62": [5.16, 8.3, 7.18], "O64": [5.07, 8.63, 2.88], "O65": [3.68, 3.34, 1.44], "O66": [9.26, 7.66, 4.58], "O67": [0.87, 0.38, 2.93], "O69": [10.48, 9.66, 2.25], "O70": [1.64, 1.73, 5.41], "O71": [3.69, 6.46, 8.75], "O72": [6.11, 3.88, 11.38], "O73": [3.12, 6.59, 2.83], "O74": [3.83, 3.58, 6.88], "O75": [11.51, 7.73, 11.88], "O76": [8.87, 0.22, 1.34], "O77": [9.21, 9.39, -0.45], "O78": [9.95, 1.82, 10.25], "O79": [1.53, 0.75, 10.42], "O80": [11.08, 11.95, 7.61], "O81": [11.08, 9.48, 5.1], "O82": [9.25, 5.1, 5.63], "O83": [6.71, 6.02, 4.18], "O84": [8.16, 6.08, 0.59], "O85": [10.4, 5.58, 10.04], "O87": [9.32, 3.02, 1.42], "O88": [0.76, 10.03, 11.41], "O89": [0.34, 2.54, 8.34], "O90": [7.22, 8.99, 8.87], "O91": [6.54, 0.37, 3.83], "O92": [5.94, 2.0, 8.99], "O93": [3.1, 6.83, 5.69], "O95": [7.76, 0.02, 9.62], "O96": [2.97, 8.05, 0.69], "O98": [9.02, 10.89, 4.34], "O99": [5.5, 1.27, 0.71], "O100": [0.71, 7.07, 3.17], "O101": [9.76, 5.53, 2.94], "O102": [2.94, 1.18, 8.37], "O103": [9.37, 6.96, 7.71], "O104": [6.2, 10.1, -0.28], "Ti106": [1.62, 6.95, 1.54]}}, {"charge": "+3", "unpaired_electrons": 1, "carriers": "on or beside the defect", "lowest_of_the_charges_tried_at_fermi_levels": "above 2.60 eV and below 3.93 eV", "formation_energy_in_r2scan_ev": -6.62, "correction_included_in_hse06_ev": 1.4, "bonds_of_the_added_Ti": "O at 1.87, O at 1.94, O at 2.05, O at 2.05, O at 2.09 Å", "atoms_with_most_spin": [{"atom": "Ti106", "spin": 0.88}], "other_minima": [{"uncorrected_energy_over_this_in_hse06_ev": 0.1, "unpaired_electrons": 1}], "unpaired_electrons_tried_in_either_method": [1], "starts": {"HSE06": 3, "r²SCAN": 18}, "largest_force_ev_per_angstrom": 0.037, "relaxed_positions_of_atoms_that_moved_over_0.15_angstrom": {"Al1": [4.18, 6.82, 7.16], "Al3": [9.0, 10.72, 2.52], "Al5": [6.05, 2.01, 4.03], "Al7": [9.29, 9.35, 5.13], "Al8": [6.75, 0.63, 8.32], "Al10": [2.47, 10.96, 2.74], "Al12": [1.77, 2.05, 9.33], "Al13": [10.16, 6.12, 4.51], "Al14": [2.35, 3.71, 0.41], "Al17": [7.7, 10.14, 10.21], "Al18": [0.29, 8.81, 3.5], "Al19": [1.99, 6.14, 4.31], "Al20": [10.27, 1.66, 8.55], "Al21": [4.28, 7.48, 1.9], "La22": [7.56, 7.36, 2.53], "La23": [0.2, 7.5, 6.86], "La24": [10.48, 4.92, 0.8], "La25": [3.83, 9.2, 4.93], "La26": [1.59, 10.59, 8.57], "La28": [5.13, 8.15, 9.94], "La29": [1.49, 6.36, 9.81], "La30": [5.69, 10.84, 2.05], "La31": [7.5, 6.79, 6.25], "La32": [8.83, 7.26, 9.91], "La33": [5.0, 4.11, 8.79], "La34": [3.77, 0.75, 6.26], "La35": [1.73, 3.8, 6.51], "La37": [10.05, 4.68, 7.87], "La38": [11.32, 0.44, 5.33], "La39": [4.89, 4.63, 4.81], "La40": [2.36, 2.32, 3.24], "La41": [7.88, 1.8, 11.29], "La42": [8.64, 3.56, 3.54], "O43": [0.81, 5.48, 7.89], "O44": [11.76, 5.98, 5.25], "O45": [5.49, 5.67, 6.85], "O46": [6.58, 6.14, 9.73], "O48": [1.74, 5.36, 0.59], "O49": [2.64, 3.43, 10.07], "O50": [6.98, 2.89, 5.28], "O51": [5.71, 11.13, 8.19], "O53": [1.01, 2.89, 1.17], "O55": [2.51, 4.44, 4.33], "O57": [4.41, 2.29, 4.42], "O58": [1.89, 9.43, 3.3], "O59": [7.88, 9.45, 6.19], "O61": [9.59, 2.01, 5.07], "O62": [5.12, 8.33, 7.19], "O64": [5.07, 8.67, 2.86], "O65": [3.69, 3.37, 1.45], "O66": [9.25, 7.68, 4.6], "O67": [0.87, 0.41, 2.93], "O69": [10.47, 9.66, 2.26], "O70": [1.65, 1.74, 5.42], "O71": [3.67, 6.48, 8.8], "O73": [3.17, 6.61, 2.96], "O74": [3.87, 3.55, 6.89], "O75": [11.29, 7.59, 11.82], "O76": [8.85, 0.27, 1.4], "O77": [9.19, 9.42, -0.44], "O78": [9.95, 1.73, 10.24], "O79": [1.52, 0.72, 10.42], "O80": [11.08, 11.97, 7.6], "O81": [11.07, 9.52, 5.13], "O82": [9.15, 5.11, 5.6], "O83": [6.63, 6.14, 4.2], "O84": [8.18, 6.11, 0.59], "O85": [10.31, 5.49, 9.98], "O87": [9.35, 3.05, 1.38], "O89": [0.35, 2.54, 8.36], "O90": [7.19, 8.99, 8.88], "O91": [6.52, 0.39, 3.85], "O92": [5.94, 2.02, 8.99], "O93": [2.98, 6.87, 5.79], "O95": [7.73, 0.02, 9.63], "O96": [3.04, 8.05, 0.67], "O98": [8.98, 10.87, 4.34], "O99": [5.5, 1.28, 0.7], "O100": [0.69, 7.11, 3.32], "O101": [9.74, 5.53, 2.94], "O102": [2.91, 1.13, 8.35], "O103": [9.44, 7.0, 7.67], "O104": [6.18, 10.13, -0.28], "Ti106": [1.6, 6.93, 1.61]}}, {"charge": "+2", "unpaired_electrons": 2, "carriers": "on or beside the defect", "formation_energy_in_r2scan_ev": -3.5, "correction_included_in_hse06_ev": 0.82, "bonds_of_the_added_Ti": "O at 1.95, O at 2.01, O at 2.04, O at 2.13, O at 2.21 Å", "atoms_with_most_spin": [{"atom": "Ti106", "spin": 1.31}, {"atom": "Al19", "spin": 0.21, "from_the_added_atom_angstrom": 2.7, "bonds": "O at 1.73, O at 1.77, O at 1.83, O at 1.84 Å"}, {"atom": "La24", "spin": 0.1, "from_the_added_atom_angstrom": 3.2, "bonds": "O at 2.25, O at 2.37, O at 2.50, O at 2.65, O at 2.70, O at 2.74, O at 2.76 Å"}], "other_minima": [{"uncorrected_energy_over_this_in_hse06_ev": 0.44, "unpaired_electrons": 2}], "unpaired_electrons_tried_in_either_method": [0, 2], "starts": {"HSE06": 3, "r²SCAN": 21}, "largest_force_ev_per_angstrom": 0.016, "relaxed_positions_of_atoms_that_moved_over_0.15_angstrom": {"Al1": [4.25, 6.68, 7.24], "Al2": [6.45, 9.56, 7.36], "Al3": [9.06, 10.77, 2.52], "Al5": [5.93, 2.26, 4.41], "Al6": [5.39, 3.02, 1.39], "Al7": [9.21, 9.22, 5.15], "Al8": [6.87, 0.53, 8.38], "Al12": [2.15, 2.0, 9.1], "Al13": [9.74, 6.1, 4.57], "Al14": [2.5, 3.57, 0.49], "Al17": [7.72, 10.1, 10.32], "Al18": [0.29, 8.74, 3.42], "Al19": [0.66, 5.34, 3.71], "Al20": [10.54, 1.86, 8.58], "Al21": [4.26, 7.56, 1.69], "La22": [7.31, 7.63, 2.45], "La23": [1.03, 7.59, 6.44], "La24": [10.58, 4.93, 0.67], "La25": [4.01, 8.98, 4.84], "La28": [5.13, 8.12, 9.95], "La29": [1.4, 6.48, 9.73], "La31": [7.17, 6.47, 6.27], "La32": [8.85, 7.22, 9.78], "La33": [5.05, 3.97, 8.99], "La35": [1.98, 3.75, 6.48], "La36": [4.33, 0.21, 10.28], "La37": [10.27, 4.86, 7.57], "La38": [11.31, 0.3, 5.37], "La39": [4.42, 5.07, 4.13], "La40": [2.35, 2.12, 3.31], "La41": [7.92, 1.84, 11.22], "La42": [8.71, 3.28, 3.49], "O43": [1.12, 5.55, 7.7], "O44": [11.29, 5.95, 5.36], "O45": [5.18, 5.26, 6.82], "O46": [6.64, 6.05, 9.72], "O47": [0.74, 8.31, 8.5], "O48": [1.91, 5.2, 0.26], "O49": [3.15, 2.84, 10.4], "O50": [7.12, 2.9, 5.48], "O51": [5.84, 11.06, 8.19], "O52": [2.44, 10.15, 6.3], "O55": [1.99, 4.31, 4.14], "O57": [4.27, 2.6, 4.82], "O61": [9.65, 1.9, 5.07], "O62": [5.36, 8.1, 7.25], "O65": [3.75, 3.48, 1.75], "O66": [8.92, 7.64, 4.41], "O68": [9.18, 2.72, 7.74], "O69": [10.48, 9.66, 2.21], "O70": [1.67, 1.58, 5.51], "O71": [3.71, 6.52, 8.89], "O72": [6.16, 3.94, 11.52], "O73": [3.36, 6.48, 2.68], "O74": [3.39, 2.9, 7.86], "O75": [11.31, 7.5, 11.79], "O76": [8.91, 0.44, 1.54], "O77": [9.18, 9.35, -0.37], "O78": [10.0, 1.88, 10.24], "O79": [1.37, 0.77, 10.22], "O80": [11.18, 12.11, 7.6], "O81": [10.98, 9.35, 5.04], "O82": [8.71, 4.99, 5.35], "O83": [6.11, 6.62, 4.17], "O84": [8.23, 6.17, 0.68], "O85": [10.47, 5.55, 9.79], "O87": [9.26, 3.21, 1.28], "O89": [0.64, 2.66, 8.32], "O90": [7.23, 8.95, 9.0], "O91": [6.34, 0.59, 4.13], "O92": [6.14, 1.94, 9.12], "O93": [3.21, 6.92, 5.85], "O95": [7.84, -0.05, 9.71], "O97": [5.58, 6.85, 0.76], "O98": [8.91, 10.79, 4.35], "O99": [5.54, 1.36, 0.84], "O100": [0.63, 7.05, 3.25], "O101": [10.3, 5.18, 3.15], "O102": [2.96, 0.51, 8.39], "O103": [9.04, 6.74, 7.57], "O105": [6.22, 3.27, 2.94], "Ti106": [1.65, 6.62, 1.57]}}, {"charge": "+1", "unpaired_electrons": 1, "carriers": "on or beside the defect", "lowest_of_the_charges_tried_at_fermi_levels": "above 3.93 eV and below 4.85 eV", "formation_energy_in_r2scan_ev": -0.35, "correction_included_in_hse06_ev": 0.29, "bonds_of_the_added_Ti": "O at 1.90, O at 2.04, O at 2.04, O at 2.17, O at 2.17 Å", "atoms_with_most_spin": [{"atom": "Ti106", "spin": 0.95}], "other_minima": [{"uncorrected_energy_over_this_in_hse06_ev": 0.24, "unpaired_electrons": 3, "carriers": "some trapped elsewhere in the film"}], "unpaired_electrons_tried_in_either_method": [1, 3], "starts": {"HSE06": 2, "r²SCAN": 28}, "largest_force_ev_per_angstrom": 0.036, "relaxed_positions_of_atoms_that_moved_over_0.15_angstrom": {"Al1": [4.24, 6.83, 7.27], "Al3": [9.0, 10.7, 2.54], "Al4": [6.64, 5.6, 11.29], "Al7": [9.25, 9.31, 5.24], "Al8": [6.84, 0.6, 8.37], "Al10": [2.48, 11.0, 2.73], "Al12": [1.83, 1.87, 9.33], "Al13": [9.61, 6.09, 4.55], "Al14": [2.43, 3.63, 0.3], "Al17": [7.73, 10.12, 10.3], "Al18": [0.32, 8.77, 3.47], "Al19": [0.9, 5.3, 3.76], "Al20": [10.34, 1.76, 8.52], "Al21": [4.31, 7.5, 1.74], "La22": [7.51, 7.42, 2.47], "La23": [0.92, 7.41, 6.38], "La24": [10.53, 4.99, 0.79], "La25": [3.94, 9.13, 4.84], "La26": [1.55, 10.51, 8.5], "La28": [5.14, 8.15, 9.97], "La29": [1.36, 6.5, 9.73], "La31": [7.26, 6.77, 6.34], "La32": [8.89, 7.24, 9.79], "La33": [5.1, 4.02, 8.8], "La34": [3.8, 0.67, 6.2], "La35": [1.96, 3.59, 6.69], "La37": [10.18, 4.83, 7.57], "La38": [11.35, 0.36, 5.3], "La39": [4.56, 5.07, 4.43], "La40": [2.23, 2.43, 3.22], "La41": [7.88, 1.83, 11.22], "La42": [8.66, 3.38, 3.44], "O43": [1.04, 5.5, 7.69], "O44": [11.19, 5.77, 5.22], "O45": [5.29, 5.52, 6.77], "O46": [6.61, 6.09, 9.6], "O47": [0.81, 8.3, 8.42], "O48": [1.91, 5.3, 0.28], "O49": [2.92, 3.07, 10.07], "O51": [5.78, 11.16, 8.21], "O52": [2.44, 10.39, 6.29], "O53": [1.05, 2.8, 0.97], "O55": [2.25, 4.48, 4.55], "O57": [4.29, 2.52, 4.4], "O58": [1.87, 9.5, 3.36], "O61": [9.64, 1.97, 5.06], "O62": [5.3, 8.26, 7.33], "O63": [3.36, 9.78, 9.99], "O65": [3.69, 3.37, 1.49], "O66": [8.95, 7.72, 4.59], "O67": [0.88, 0.45, 2.9], "O68": [9.03, 2.68, 7.73], "O69": [10.47, 9.63, 2.27], "O70": [1.67, 1.65, 5.43], "O71": [3.68, 6.52, 8.88], "O73": [3.45, 6.35, 2.7], "O74": [3.98, 3.04, 7.16], "O75": [11.32, 7.5, 11.88], "O76": [8.82, 0.33, 1.49], "O77": [9.2, 9.37, -0.37], "O78": [9.94, 1.69, 10.2], "O79": [1.48, 0.56, 10.41], "O80": [11.13, 12.06, 7.54], "O81": [11.01, 9.42, 5.1], "O82": [8.67, 5.04, 5.57], "O83": [6.28, 6.57, 4.19], "O84": [8.23, 6.14, 0.46], "O85": [10.49, 5.56, 9.83], "O87": [9.4, 3.07, 1.28], "O89": [0.46, 2.56, 8.43], "O90": [7.23, 9.0, 8.98], "O91": [6.4, 0.5, 3.99], "O92": [6.15, 2.0, 9.14], "O93": [3.18, 7.1, 5.91], "O95": [7.82, -0.04, 9.66], "O96": [2.99, 8.02, 0.62], "O97": [5.61, 6.86, 0.72], "O98": [8.92, 10.82, 4.36], "O99": [5.5, 1.32, 0.69], "O100": [0.8, 7.1, 3.41], "O101": [9.33, 5.59, 2.92], "O102": [2.83, 0.83, 8.31], "O103": [9.22, 6.87, 7.58], "Ti106": [1.71, 6.6, 1.65]}}, {"charge": "0", "unpaired_electrons": 0, "carriers": "on or beside the defect", "lowest_of_the_charges_tried_at_fermi_levels": "above 4.85 eV", "formation_energy_in_r2scan_ev": 3.51, "bonds_of_the_added_Ti": "O at 1.87, O at 1.96, O at 1.97, O at 2.06, O at 2.66 Å", "other_minima": [{"uncorrected_energy_over_this_in_hse06_ev": 0.81, "unpaired_electrons": 4, "carriers": "some trapped elsewhere in the film"}], "unpaired_electrons_tried_in_either_method": [0, 2, 4], "starts": {"HSE06": 3, "r²SCAN": 26}, "largest_force_ev_per_angstrom": 0.015, "relaxed_positions_of_atoms_that_moved_over_0.15_angstrom": {"Al3": [8.97, 10.68, 2.59], "Al7": [9.25, 9.32, 5.32], "Al8": [6.75, 0.65, 8.38], "Al9": [10.76, 9.25, 0.58], "Al10": [2.47, 10.89, 2.76], "Al12": [1.77, 1.95, 9.35], "Al13": [9.54, 6.08, 4.67], "Al14": [2.39, 3.71, 0.31], "Al16": [8.22, 2.17, 6.26], "Al17": [7.74, 10.15, 10.32], "Al18": [0.27, 8.72, 3.53], "Al19": [0.64, 4.95, 3.82], "Al20": [10.26, 1.71, 8.54], "La22": [7.34, 7.37, 2.62], "La23": [0.93, 7.3, 6.38], "La24": [10.54, 4.97, 0.9], "La26": [1.59, 10.51, 8.41], "La29": [1.37, 6.52, 9.81], "La32": [8.85, 7.26, 9.93], "La33": [4.99, 4.1, 8.83], "La35": [1.77, 3.48, 6.67], "La37": [10.12, 4.85, 7.71], "La38": [11.25, 0.38, 5.25], "La40": [2.17, 2.41, 3.18], "La41": [7.85, 1.82, 11.29], "La42": [8.77, 3.34, 3.46], "O43": [1.02, 5.46, 7.78], "O44": [11.11, 5.71, 5.37], "O46": [6.61, 6.12, 9.68], "O47": [0.91, 8.3, 8.4], "O48": [1.84, 5.36, 0.37], "O49": [2.83, 3.2, 10.05], "O50": [6.99, 2.92, 5.26], "O51": [5.71, 11.18, 8.21], "O52": [2.57, 10.37, 6.31], "O53": [1.03, 2.81, 0.91], "O55": [2.21, 4.47, 4.57], "O57": [4.3, 2.45, 4.34], "O58": [1.87, 9.37, 3.37], "O59": [7.94, 9.61, 6.45], "O61": [9.55, 1.91, 5.16], "O65": [3.67, 3.39, 1.46], "O66": [8.91, 7.73, 4.71], "O69": [10.47, 9.69, 2.32], "O73": [3.24, 6.49, 2.71], "O74": [3.89, 3.51, 6.92], "O75": [11.38, 7.56, 12.05], "O76": [8.77, 0.33, 1.55], "O77": [9.23, 9.43, -0.34], "O78": [9.91, 1.56, 10.22], "O79": [1.57, 0.59, 10.4], "O80": [11.12, 12.06, 7.53], "O81": [11.01, 9.42, 5.17], "O82": [8.58, 5.09, 5.74], "O83": [6.05, 6.72, 4.43], "O84": [8.2, 6.14, 0.55], "O85": [10.47, 5.6, 9.97], "O86": [7.34, 0.66, 6.7], "O87": [9.36, 3.05, 1.24], "O89": [0.33, 2.57, 8.51], "O90": [7.24, 9.02, 9.01], "O91": [6.4, 0.47, 4.01], "O92": [5.98, 2.02, 9.1], "O95": [7.73, 0.01, 9.67], "O97": [5.56, 6.76, 0.81], "O98": [8.91, 10.81, 4.41], "O99": [5.45, 1.31, 0.68], "O100": [0.55, 7.0, 3.52], "O101": [9.15, 5.62, 3.04], "O102": [2.8, 1.1, 8.19], "O103": [9.26, 6.93, 7.73], "Ti106": [1.56, 6.58, 1.89]}}]}